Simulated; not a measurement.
{"formula": "Y3Mg3RhPd2", "space_group": "P-62m", "property": "relaxed structure and formation energy", "method": {"name": "r²SCAN", "program": "dft", "known_error": "On alloys and other crystals with few anions or none in our tests, it missed measured formation enthalpies by 0.05 eV per atom and volumes by 1.5% on average. Its competing phases and elements may have used any of our builds. Put on one zero, their energies agreed within 0.13 meV per atom in nine of ten, but about one magnetic run in fifty ended in another state."}, "notes": ["A learned potential took the relaxation's first steps, and DFT finished it. No distortion of lower symmetry was looked for, except any that an order of spins or orbitals brings, so the crystal may be unstable against one.", "The hull is built from a list of measured and predicted phases of these elements, in the same method. Most of those were relaxed by a learned potential and then loosely by DFT, which in a few left the potential's cell as it was.", "In our tests the cohesive energies of 22 transition metals missed by 0.4 eV per atom on average, and a compound carries its elements' errors in proportion.", "The states at the Fermi level are averaged over about 0.1 eV.", "Our list of phases has no other structure of this formula, so none was compared."], "structure": {"cell": {"a": 7.381, "c": 4.074}, "sites": [["Y", "3f", 0.4062, 0, 0], ["Mg", "3g", 0.7591, 0, 0.5], ["Rh", "1a", 0, 0, 0], ["Pd", "2d", "1/3", "2/3", 0.5]], "relaxed_in": "r²SCAN", "before_relaxation": {"source": "a calculated one from the Open Quantum Materials Database", "space_group": "P-62m", "cell": {"a": 7.369, "c": 4.108}, "sites": [["Y", "3f", 0.4064, 0, 0], ["Mg", "3g", 0.7585, 0, 0.5], ["Rh", "1a", 0, 0, 0], ["Pd", "2d", "1/3", "2/3", 0.5]]}}, "values": {"formation_energy_eV_per_atom": -0.671, "energy_above_hull_meV_per_atom": 9, "cohesive_energy_eV_per_atom": 4.13, "band_gap_eV": 0.0, "states_at_fermi_level_per_eV_per_atom": 0.59, "unenhanced_sommerfeld_coefficient_mJ_per_K2_per_mol_of_atoms": 1.39, "density_g_per_cm3": 5.66, "volume_Å3_per_atom": 21.36, "magnetic_order": "none", "dimensions_of_bonding": 3, "is_polar": false, "nearest_neighbours_Å": {"Mg–Rh": 2.7, "Mg–Pd": 2.86, "Y–Rh": 3.0}, "neighbours": {"Y": "1 Rh at 3.00 Å, 4 Pd at 3.03 Å and 6 Mg at 3.31 Å", "Mg": "2 Rh at 2.70 Å, 2 Pd at 2.86 Å, 2 Mg at 3.08 Å and 6 Y at 3.31 Å", "Rh": "6 Mg at 2.70 Å and 3 Y at 3.00 Å", "Pd": "3 Mg at 2.86 Å and 6 Y at 3.03 Å"}, "shortest_distances_of_other_pairs_Å": {"Y–Y": 3.88}, "lowest_mixture_of_other_formulas": [{"formula": "YMgPd", "space_group": "P-62m", "share_of_atoms": 0.667, "formation_energy_eV_per_atom": -0.688, "structure_is_from": "the Materials Project"}, {"formula": "YMgRh", "space_group": "Pnma", "share_of_atoms": 0.333, "formation_energy_eV_per_atom": -0.664, "structure_is_by_analogy": true}], "energy_above_that_mixture_meV_per_atom": 9}, "notes_on_the_results": {"notes": ["The formation energy is relative to hcp Y (ferromagnetic in r²SCAN, unlike the real metal; the moments lower that metal by about 40 meV per Y atom), hcp Mg, fcc Rh and fcc Pd (ferromagnetic in r²SCAN, unlike the real metal; the moments lower that metal by about 10 meV per Pd atom).", "No lower state came from starting with parallel or opposed spins."]}, "run_times": {"relaxation_and_ground_state": ["The learned potential PET-MAD, first guess at the structure, which DFT may not use (9 atoms): 24 s on 4 vCPUs (Intel Xeon).", "r²SCAN single point, 11 runs: from 9 s (9 atoms, 225 k-points, light settings) to 36 s (18 atoms, 5×5×5 k-mesh, spin-polarised, light settings) on 4 vCPUs (AMD EPYC), summing to 3.5 min.", "r²SCAN single point, 3 runs (18 atoms, spin-polarised, light settings): from 27 s to 39 s (both of those: 180 k-points) on 16 vCPUs (AMD EPYC), summing to 95 s.", "r²SCAN relaxation (9 atoms, 225 k-points, 5 steps): 23 s on 4 vCPUs (AMD EPYC).", "r²SCAN single point with band energies (9 atoms, 270 k-points, bands at 120 k-points): 12 s on 16 vCPUs (AMD EPYC).", "Together these used 46 vCPU-minutes."]}}